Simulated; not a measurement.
{"formula": "GdPt2AlSi", "space_group": "P4/nmm", "property": "magnetic ground state among collinear orders", "method": {"name": "r²SCAN", "program": "dft", "known_error": "On compounds whose moments are Gd's in our tests, it told rightly whether a magnet has a net moment or is an antiferromagnet in 74 of 88, and gave a net moment to 14 of the 68 antiferromagnets. Its competing phases and elements may have used any of our builds. Put on one zero, their energies agreed within 0.13 meV per atom in nine of ten, but about one magnetic run in fifty ended in another state."}, "notes": ["The moments are spins alone, and a site's is that within a sphere whose radius is about 0.4 of its atom's shortest bond.", "The values with spin–orbit coupling rest on a further run, with no atom moved and the spins started along c. All the others leave it out.", "r²SCAN can choose the wrong magnetic order in a metal."], "caution": "Some of these results are doubtful; see the notes after them.", "structure": {"origin_choice": 2, "cell": {"a": 4.174, "c": 10.25}, "sites": [["Gd", "2c", 0.25, 0.25, 0.2471], ["Pt", "2a", 0.75, 0.25, 0], ["Pt", "2c", 0.25, 0.25, 0.6409], ["Al", "2b", 0.75, 0.25, 0.5], ["Si", "2c", 0.25, 0.25, 0.871]], "relaxed_in": "r²SCAN", "starting_structure": "a calculated one from the Open Quantum Materials Database"}, "values": {"magnetic_order": "antiferromagnetic", "kind_of_order_is_decided_in_this_method": true, "net_moment_μB_per_formula_unit": 0.0, "site_moments_μB": {"Gd": [7.13, -7.13]}, "with_spin_orbit": {"sizes_of_spin_moments_μB": {"Gd": 7.1}}, "without_it_on_the_same_k_points": {"sizes_of_spin_moments_μB": {"Gd": 7.13}}, "list_of_orders": [{"order": "the ground state's order (spins opposed in all of the Gd–Gd pairs at 4.18 Å, half at 5.85 Å and half at 5.97 Å)", "energy_meV_per_magnetic_atom": -15.9}, {"order": "spins opposed in none of the Gd–Gd pairs at 4.18 Å, all at 5.85 Å and all at 5.97 Å", "energy_meV_per_magnetic_atom": -13.0}, {"order": "spins opposed in none of the Gd–Gd pairs at 4.18 Å, none at 5.85 Å and all at 5.97 Å", "energy_meV_per_magnetic_atom": -10.7}, {"order": "spins opposed in none of the Gd–Gd pairs at 4.18 Å, all at 5.85 Å and none at 5.97 Å", "energy_meV_per_magnetic_atom": -5.9}, {"order": "parallel spins", "energy_meV_per_magnetic_atom": 0}]}, "ground_state": {"method": "r²SCAN", "program": "dft", "energy_above_hull_meV_per_atom": 0}, "notes_on_the_results": {"notes": ["By their coarse meshes of k-points, the list's energies can be several meV off.", "Spins are opposed in all of the Gd–Gd pairs at 4.17 Å and in half at 5.86 Å. The spins form alternating (110) layers, 3.0 Å apart.", "This is the lowest state found from six collinear starts. The list's distances and energies, per Gd, are from rougher runs with fewer k-points, on the structure relaxed from parallel spins. With the two compared states relaxed and with the full k-points, this state lies 12.9 meV per Gd below parallel spins. The list leaves out further states, from −5.7 up.", "In its magnetic order, a distortion strains the crystal by up to 0.2%, which is averaged out in the structure that is given."]}}